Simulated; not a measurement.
{"formula": "HfCo4As2", "space_group": "P4_2/mnm", "property": "altermagnetism and spin splitting", "method": {"name": "r²SCAN", "program": "dft", "known_error": "Its classing of a given order agreed with a second analysis for all 137 antiferromagnets in our tests, so it is as sure as the calculated order and structure."}, "notes": ["The values leave out spin–orbit coupling.", "The remaining notes are on the crystal's structure and ground state.", "r²SCAN puts the magnetic metals Cr, Fe and Co too low in energy beside many of their compounds, so one that has been made can seem unstable, most of all where that element is among its competing phases.", "r²SCAN can give a metal moments that are too large, or that the real one lacks, and can choose the wrong order."], "caution": "The crystal's structure or ground state is in some doubt; see the notes after the results.", "structure": {"cell": {"a": 7.002, "c": 3.754}, "sites": [["Hf", "2a", 0, 0, 0], ["Co", "8i", 0.15, 0.5897, 0], ["As", "4f", 0.286, 0.286, 0]], "relaxed_in": "r²SCAN", "starting_structure": "a calculated one, made by putting other elements into a structure from the Materials Project or the Crystallography Open Database and relaxing it with the learned potential PET-OMat"}, "values": {"is_altermagnet": false, "largest_spin_moment_within_a_sphere_μB": 1.55, "best_other_order_less_best_altermagnet_meV_per_magnetic_atom": -32}, "ground_state": {"method": "r²SCAN", "program": "dft", "energy_above_hull_meV_per_atom": 73, "magnetic_order": "antiferromagnetic"}, "notes_on_the_results": {"notes": ["In the calculated order, spins are parallel out to 2.55 Å, and opposed in half of the Co–Co pairs at 2.58 Å. The real crystal's pattern can be another.", "It isn't an altermagnet, since a translation takes one spin's atoms to the other's, which makes the two spins' bands the same at every k-point. Of the orders that were searched, the best altermagnet lies 32 meV per Co higher. That compares the best order of each sort on the structure and k-points of the search's rougher runs, and so leaves out what each gains by relaxing.", "The remaining notes are on the crystal's structure and ground state.", "In its magnetic order, a distortion strains the crystal by up to 0.8% and shifts atoms by up to 0.02 Å, which is averaged out in the structure that is given."]}}